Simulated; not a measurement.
{"formula": "Mg3As2", "space_group": "Ia-3", "property": "point defect", "of": {"defect": "Mn on Mg's site"}, "method": {"name": "r²SCAN supercell at one k-point, searched from several starting structures in PBEsol, corrected for its size, and set against HSE06's band edges", "program": "VASP 6.6.1, with our DFT code for the band edges and the permittivity, and pydefect 0.10.1 for the correction", "known_error": "Twenty-nine levels of Ti to Cu, nearly all in tetrahedral semiconductors, were 0.2 eV from measured ones on average, but both in gaps of over 3.5 eV were 0.8 too high; formation energies were 0.5 eV off for Schottky and Frenkel pairs, nearly all in halides, and a like calculation of neutral oxygen vacancies was 0.8 eV off."}, "notes": ["Aligned by the mean electrostatic potential, HSE06's valence-band top lies 0.24 eV below r²SCAN's, and its conduction-band bottom 0.03 eV below r²SCAN's, whose gap is 1.85 eV with the supercell's settings. Unless it is said below, a deep level stays put while those edges move, so its depth changes by that edge's shift.", "The remaining notes are on the crystal's structure and ground state.", "The gap in r²SCAN is typically 20 to 30% too narrow, by our tests."], "caution": "Some of these results are doubtful; see the notes after them.", "structure": {"cell": {"a": 12.362}, "sites": [["Mg", "48e", 0.105, 0.1357, 0.6295], ["As", "8a", 0, 0, 0], ["As", "24d", 0.2722, 0, 0.25]], "relaxed_in": "r²SCAN", "starting_structure": "a calculated one from the Materials Project"}, "values": {"host_band_gap_eV": 2.05, "stable_charges": [0], "further_charges_may_be_stable": true, "transition_levels": [], "formation_energy_with_fermi_level_at_valence_band_top_eV": {"+1": 0.24, "0": 0.24, "-1": 2.68}, "formation_energy_with_fermi_level_in_mid_gap_eV": 0.24, "growth_for_these_energies": {"favours_the_defect": "most", "chemical_potentials_from_elements_at_0_K_eV": {"Mn": -0.4, "Mg": -1.0}, "in_equilibrium_with": ["solid MgMn₂As₂ from our own calculations"]}, "unpaired_electrons": {"0": 5}}, "ground_state": {"method": "r²SCAN", "program": "our DFT code", "energy_above_hull_meV_per_atom": 0, "magnetic_order": "none"}, "notes_on_the_results": {"notes": ["Charges from +3 to −3 were calculated, in a supercell of 80 atoms whose images lie 12.4 Å apart. There, at one mean-value k-point, away from Γ, VASP relaxed 40 defect structures with PBEsol, and then, with r²SCAN, the best at each charge that the defect held. A relaxation stops, often at its first step in the second functional, once it is predicted to gain under 4 meV more in the first or 8 meV in the second, and that gain is counted. One that runs out of steps may have up to 50 meV left. The size correction (after Kumagai and Oba) uses a static permittivity of 11.7.", "The defect is neutral at every Fermi level, with no level in the gap. No positive state was found to be stable in the gap (though +1 misses by under 0.01 eV). No negative state was found to be stable in the gap (though the crossing (0/−1) lies only 0.39 eV inside the conduction band).", "At a charge of 0, with five unpaired electrons and 97% of the atoms' spin on one Mn, it has 4 As at 2.61 to 2.64 Å, where Mg had 4 As at 2.61 to 2.71 Å.", "Where Mn has a partly filled d or f shell, its levels are less sure, since r²SCAN misplaces such a shell. At a charge of +1 the defect misses being stable only because an empty level with a wide orbital is taken to move with the valence-band top. If that level is really the defect's own, the defect may turn positive in the gap after all.", "These numbers aren't settled, and are only for information. With the Fermi level at the valence-band top, the formation energy came out at 0.66 eV at a charge of +3 and 0.47 eV at +2.", "With the Fermi level at the valence-band top, the formation energy is 11.27 eV at a charge of −3. By these runs that charge is never stable, and in a larger cell the defect may not keep it.", "Elemental Mn is taken as antiferromagnetic, body-centred cubic δ-Mn. That came out below α-Mn, the real form at room temperature, in the collinear magnetic orders that we calculated.", "At a charge of +1 and −1, where it isn't stable, the last carriers may be the band's own, which only so small a cell holds near the defect. Only the nearest neighbours are listed, so longer bonds may be left out."]}, "run_times": {"this_property": ["Our DFT code, r²SCAN single point (40 atoms, 3×3×3 k-mesh): 24 s on 4 vCPUs (Intel Xeon).", "Our DFT code, HSE06 single point (40 atoms, 2×2×2 k-mesh): 64 s on 32 vCPUs (Intel Xeon).", "Our DFT code, r²SCAN single point with band energies (40 atoms, 3×3×3 k-mesh, bands at 4 k-points): 10 s on 16 vCPUs (Intel Xeon).", "Our DFT code, r²SCAN DFPT Γ-point phonons, permittivity and Born charges with their ground state (40 atoms, 3×3×3 k-mesh, further k-points of its own for the field's response): 2.6 min on 16 vCPUs (AMD EPYC).", "pydefect, finite-size charge corrections, 43 runs: 2 to 4 s each on 4 vCPUs, summing to 1.7 min.", "Its runs, timed or not, include those on the perfect crystal, and any on an element, but not those behind its hull of competing phases."]}}